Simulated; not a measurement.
{"layers_of": "CHC", "formula": "C2H", "series": "Only the coverage changes.", "face": "RuAl(100)", "about": "Part of a network of reactions for the thermal atomic layer deposition of RuAl on itself. The slab was cut from the crystal at rev-vdW-DF2's lattice (a = 2.993 Å), and is 8.8 Å thick, with its lowest 57% of atoms held and Al outermost. In rev-vdW-DF2 it had the lowest surface energy of 8 endings of 5 low-index faces that aren't polar, each in its smallest cell, at chemical potentials midway between those of the film's equilibria with its two neighbouring solids. In rev-vdW-DF2's tests of this slab with Cl, CO and an adatom, a finer k-mesh than the energies' moved an energy of adsorption by up to 0.02 eV (0.9%), a wider cell (where the site was the same) by 0.02 eV (0.9%), and more held layers by 0.02 eV (1.2%), where the percentages are of those energies' mean size.", "method": "Plane-wave PAW DFT in our DFT code. rev-vdW-DF2 made the structures and vibrations, from starts that learned potentials proposed, and r²SCAN+rVV10, optB88-vdW and RPBE are single points on those structures. optB88-vdW is close kin to rev-vdW-DF2, so their agreement shows little. RPBE has no dispersion, so it binds large fragments too weakly, to the slab and to each other. A star marks what is adsorbed. Energies are electronic, with no zero-point energy unless they say so. PET-MAD ran with D3 dispersion. The slab is Al48Ru36, with its lowest 48 atoms held, in a cell of 1.07 nm² by 27.5 Å, with a dipole correction. Its k-mesh is 2×2 shifted for structures and 3×3 for energies, which are extrapolated from a Gaussian smearing of 0.2 eV. Each energy had a search for lower electronic states. rev-vdW-DF2's also tested for a magnet, and the other methods have spin only where it found one. Each layer is the lowest that was found with every copy whole and touching the slab, and with no atom of the slab over about 1.8 Å from its site. It has to repeat with the cell, so an order that doesn't fit is missed. Copies may not come within bonding distance, of about 1.25 single bonds, except by metal, Si or B atoms, or as bare P. Nothing here tests a layer against breaking up, or against a compound of the film.", "known_errors": ["Against 9 binding energies of H, O and small molecules on Ru, Rh and Ir, derived from measurements, the mean absolute error was 0.33 eV (29% of the mean size) in rev-vdW-DF2, 0.49 (43%) in r²SCAN+rVV10, 0.33 (29%) in optB88-vdW and 0.29 (25%) in RPBE. In rev-vdW-DF2, all of them were too strong. RPBE's error is mostly that of NH₃ and two alkanes, which it binds too weakly or not at all. In rev-vdW-DF2, 7 differences between them of over 0.2 eV (0.61 on average) were 25% off, and 100% had the right sign. So rev-vdW-DF2 missed our pass mark (0.2 eV and 25%, with differences under 50% off and 85% right in sign). Trends between faces are barely tested. No measured case had a halogen, a precursor or a large ligand, or was on Mo or a compound.", "Against the 7 densest layers seen in vacuum on Ru and Rh, the mean absolute error was 0.10 of a layer (17% of the mean size) in rev-vdW-DF2, 0.14 (23%) in r²SCAN+rVV10, 0.10 (17%) in optB88-vdW and 0.08 (14%) in RPBE. Ours end where one more molecule binds by under 30 kT, partly at assumed temperatures, and Cl's and Br's were 56% and 31% too dense in rev-vdW-DF2, though slow sticking may limit the measured ones. Against 2 measured falls of binding with coverage on Ru, the mean absolute error was 0.18 eV (41% of the mean size) in rev-vdW-DF2, 0.15 (34%) in r²SCAN+rVV10, 0.18 (40%) in optB88-vdW and 0.07 (16%) in RPBE. So rev-vdW-DF2 met our pass mark (20% in the layers, and 0.2 eV and 50% in the falls). No measured case was of a large ligand, or on Mo or a compound.", "For 42 random fragments and faces, a search twice as long from another seed differed by 0.010 eV a copy on average over 216 counts (4% of their mean change with coverage), and 0.24 at worst, where no atom of the slab had moved by over 0.8 Å. Where one had, it was 0.037 eV a copy on average over 69 counts (11% of their mean change with coverage), and 0.23 at worst.", "In 54 random cases with no spin in the narrower cells, VASP's r²SCAN+rVV10 gave the changes in a copy's mean energy with coverage within 0.011 eV of this program's on average (2.4% of their mean size), and 0.05 eV at worst."], "search": "At each count the learned potential PET-MAD began 80 to 96 relaxations, of ordered and random arrangements and of changes to the lowest. Another learned potential also ranked the lowest, with short anneals. DFT relaxed up to 5 of each count, and a lower one may exist.", "reaction": "2 CH4(g) → CHC* + 3.5 H2(g)", "how_to_read": "A further copy's energy is the mean for those added since the row before. Structures have z from the clean slab's highest atom. Distances between copies leave out H. Only the last listed copy vibrates, with everything else still, and it needn't be a typical one.", "clean_face_in_rev-vdW-DF2": {"sides_Å": [[10.79, 0.0], [-4.15, 9.96]], "repeats_of_its_smallest_cell": 12, "work_function_eV": 3.36, "highest_atoms_Å": "Ru 2.91 7.06 -1.26; Ru 5.40 5.40 -1.26; Ru 7.89 3.74 -1.26; Ru -1.25 6.23 -1.26; Ru 1.25 4.57 -1.26; Ru 3.74 2.91 -1.26; Ru 6.23 1.25 -1.26; Ru 4.57 9.55 -1.26; Ru -0.42 2.08 -1.26; Ru 2.08 0.42 -1.26; Ru 0.42 8.72 -1.26; Ru 7.06 7.89 -1.26; Al 2.49 9.13 0.00; Al 4.98 7.47 0.00; Al 7.47 5.81 0.00; Al -1.66 8.30 0.00; Al 0.83 6.64 0.00; Al 3.32 4.98 0.00; Al 5.81 3.32 0.00; Al 8.30 1.66 0.00; Al -0.83 4.15 0.00; Al 1.66 2.49 0.00; Al 4.15 0.83 0.00; Al 0.00 0.00 0.00"}, "layers": [{"copies": 1, "per_nm²": 0.9, "each_further_copy_eV": {"rev-vdW-DF2": 3.45, "r²SCAN+rVV10": 3.9, "optB88-vdW": 3.39, "RPBE": 3.94, "range": "0.55 eV, 15% of their mean size (0.51 eV without RPBE)", "signs": "agree"}, "in_rev-vdW-DF2": {"copies_by_their_bonds": {"C to 1 Al; C to 4 Al and 1 Ru": 1}, "bonds_to_the_slab_Å": {"C–Al": "1.96 to 2.55", "C–Ru": "2.28"}, "mean_bader_charge_e": -2.07, "work_function_eV": 3.63, "largest_move_of_a_slab_atom_Å": 0.21, "the_last_copy's_wavenumbers_cm-1": "105 313 358 387 530 719 1064 1322 2948", "structure_Å": "C 4.25 9.47 0.93; C 5.37 9.65 1.73; H 5.30 9.61 2.83"}}, {"copies": 2, "per_nm²": 1.9, "each_further_copy_eV": {"rev-vdW-DF2": 3.44, "r²SCAN+rVV10": 3.89, "optB88-vdW": 3.38, "RPBE": 3.95, "range": "0.57 eV, 16% of their mean size (0.51 eV without RPBE)", "signs": "agree"}, "mean_of_all_copies_eV": {"rev-vdW-DF2": 3.44, "r²SCAN+rVV10": 3.89, "optB88-vdW": 3.38, "RPBE": 3.94}, "in_rev-vdW-DF2": {"copies_by_their_bonds": {"C to 1 Al; C to 4 Al and 1 Ru": 2}, "bonds_to_the_slab_Å": {"C–Al": "1.96 to 2.55", "C–Ru": "2.29"}, "to_the_nearest_other_copy_Å": "5.24", "mean_bader_charge_e": -2.08, "work_function_eV": 3.84, "largest_move_of_a_slab_atom_Å": 0.21, "the_last_copy's_wavenumbers_cm-1": "110 306 365 390 531 720 1062 1320 2953", "structure_Å": "C -0.74 2.05 0.92; C 0.35 2.35 1.71; H 0.28 2.39 2.81; C 2.58 7.03 0.92; C 3.67 7.33 1.71; H 3.60 7.37 2.81"}}, {"copies": 4, "per_nm²": 3.7, "each_further_copy_eV": {"rev-vdW-DF2": 3.45, "r²SCAN+rVV10": 3.85, "optB88-vdW": 3.43, "RPBE": 4.06, "range": "0.63 eV, 17% of their mean size (0.42 eV without RPBE)", "signs": "agree"}, "mean_of_all_copies_eV": {"rev-vdW-DF2": 3.45, "r²SCAN+rVV10": 3.87, "optB88-vdW": 3.41, "RPBE": 4.0}, "in_rev-vdW-DF2": {"copies_by_their_bonds": {"C to 2 Al; C to 4 Al and 1 Ru": 3, "C to 2 Al; C to 3 Al and 1 Ru": 1}, "bonds_to_the_slab_Å": {"C–Al": "1.95 to 2.54", "C–Ru": "1.96 to 2.28"}, "to_the_nearest_other_copy_Å": "2.86 to 4.32", "mean_bader_charge_e": -1.96, "work_function_eV": 4.0, "largest_move_of_a_slab_atom_Å": 0.28, "the_last_copy_is_bonded": "C to 2 Al; C to 4 Al and 1 Ru", "the_last_copy's_wavenumbers_cm-1": "261 298 325 377 453 659 821 1332 3052", "structure_Å": "C 5.31 5.06 0.85; C 4.76 6.03 1.66; H 4.57 5.90 2.73; C 0.10 8.54 0.90; C 1.25 8.53 1.67; H 1.22 8.35 2.75; C 10.70 2.02 0.90; C 9.69 1.49 1.68; H 9.78 1.33 2.77; C 7.88 3.79 0.72; C 8.50 4.61 1.61; H 8.46 4.66 2.70"}}, {"copies": 6, "per_nm²": 5.6, "each_further_copy_eV": {"rev-vdW-DF2": 3.58, "r²SCAN+rVV10": 3.86, "optB88-vdW": 3.58, "RPBE": 4.23, "range": "0.65 eV, 17% of their mean size (0.28 eV without RPBE)", "signs": "agree"}, "mean_of_all_copies_eV": {"rev-vdW-DF2": 3.49, "r²SCAN+rVV10": 3.87, "optB88-vdW": 3.46, "RPBE": 4.08}, "in_rev-vdW-DF2": {"copies_by_their_bonds": {"C to 2 Al; C to 4 Al and 1 Ru": 5, "C to 1 Al; C to 3 Al and 1 Ru": 1}, "bonds_to_the_slab_Å": {"C–Al": "1.96 to 2.54", "C–Ru": "1.91 to 2.31"}, "to_the_nearest_other_copy_Å": "2.82 to 2.96", "mean_bader_charge_e": -1.79, "work_function_eV": 3.71, "largest_move_of_a_slab_atom_Å": 0.42, "the_last_copy_is_bonded": "C to 2 Al; C to 4 Al and 1 Ru", "the_last_copy's_wavenumbers_cm-1": "190 266 359 387 491 613 752 1466 3109", "structure_Å": "C 3.77 2.85 0.74; C 4.61 2.43 1.69; H 4.57 2.39 2.78; C 8.02 3.43 0.93; C 7.90 4.55 1.72; H 7.95 4.51 2.82; C 0.13 8.70 0.90; C 1.18 9.11 1.70; H 1.08 9.21 2.79; C 1.23 4.35 0.91; C 1.10 5.47 1.69; H 1.15 5.45 2.79; C 1.97 0.36 0.76; C 1.20 0.81 1.74; H 1.19 0.73 2.83; C 5.30 5.46 0.76; C 4.53 5.95 1.72; H 4.55 5.98 2.81"}}, {"copies": 8, "per_nm²": 7.4, "each_further_copy_eV": {"rev-vdW-DF2": 3.62, "r²SCAN+rVV10": 3.98, "optB88-vdW": 3.59, "RPBE": 4.35, "range": "0.76 eV, 20% of their mean size (0.39 eV without RPBE)", "signs": "agree"}, "mean_of_all_copies_eV": {"rev-vdW-DF2": 3.52, "r²SCAN+rVV10": 3.89, "optB88-vdW": 3.5, "RPBE": 4.15}, "in_rev-vdW-DF2": {"copies_by_their_bonds": {"C to 2 Al; C to 4 Al and 1 Ru": 8}, "bonds_to_the_slab_Å": {"C–Al": "1.97 to 2.54", "C–Ru": "1.92 to 2.22"}, "to_the_nearest_other_copy_Å": "2.87", "mean_bader_charge_e": -1.79, "work_function_eV": 3.71, "largest_move_of_a_slab_atom_Å": 0.4, "the_last_copy's_wavenumbers_cm-1": "254 284 382 408 490 620 777 1454 3096", "structure_Å": "C 3.70 2.78 0.74; C 4.43 2.29 1.74; H 4.36 2.26 2.83; C 7.02 7.76 0.75; C 7.75 7.27 1.74; H 7.68 7.24 2.83; C 7.67 3.71 0.91; C 8.73 4.10 1.68; H 8.68 4.18 2.78; C 0.19 8.69 0.91; C 1.26 9.08 1.68; H 1.21 9.16 2.78; C 1.30 4.35 0.91; C 1.25 5.49 1.68; H 1.35 5.47 2.78; C 4.62 9.33 0.91; C 4.58 10.47 1.68; H 4.67 10.45 2.78; C 1.97 0.33 0.75; C 1.24 0.82 1.74; H 1.24 0.74 2.83; C 5.29 5.31 0.75; C 4.56 5.80 1.74; H 4.56 5.72 2.83"}}, {"copies": 9, "per_nm²": 8.4, "each_further_copy_eV": {"rev-vdW-DF2": 4.06, "r²SCAN+rVV10": 4.14, "optB88-vdW": 4.17, "RPBE": 5.02, "range": "0.96 eV, 22% of their mean size (0.11 eV without RPBE)", "signs": "agree"}, "mean_of_all_copies_eV": {"rev-vdW-DF2": 3.58, "r²SCAN+rVV10": 3.92, "optB88-vdW": 3.57, "RPBE": 4.24}, "in_rev-vdW-DF2": {"copies_by_their_bonds": {"C to 2 Al; C to 4 Al and 1 Ru": 9}, "bonds_to_the_slab_Å": {"C–Al": "1.95 to 2.55", "C–Ru": "1.93 to 2.23"}, "to_the_nearest_other_copy_Å": "2.86 to 2.87", "mean_bader_charge_e": -1.64, "work_function_eV": 3.25, "largest_move_of_a_slab_atom_Å": 0.27, "the_last_copy's_wavenumbers_cm-1": "193 268 357 443 464 541 700 1564 3156", "structure_Å": "C 4.32 9.49 0.89; C 5.42 9.54 1.71; H 5.37 9.51 2.81; C 3.49 2.85 0.89; C 4.59 2.91 1.71; H 4.54 2.87 2.81; C -1.49 6.17 0.89; C -0.39 6.22 1.71; H -0.44 6.19 2.81; C 0.49 8.76 0.73; C 0.93 9.51 1.73; H 0.95 9.49 2.82; C -0.34 2.12 0.73; C 0.10 2.87 1.73; H 0.12 2.85 2.82; C 5.47 5.44 0.73; C 5.90 6.19 1.73; H 5.93 6.17 2.82; C 2.12 0.33 0.75; C 2.00 -0.46 1.78; H 1.97 -0.47 2.86; C 7.93 3.65 0.75; C 7.81 2.86 1.78; H 7.79 2.85 2.86; C 2.95 6.97 0.75; C 2.83 6.18 1.78; H 2.81 6.18 2.86"}}, {"copies": 12, "per_nm²": 11.2, "each_further_copy_eV": {"rev-vdW-DF2": 4.74, "r²SCAN+rVV10": 5.1, "optB88-vdW": 4.57, "RPBE": 5.39, "range": "0.82 eV, 17% of their mean size (0.53 eV without RPBE)", "signs": "agree"}, "mean_of_all_copies_eV": {"rev-vdW-DF2": 3.87, "r²SCAN+rVV10": 4.22, "optB88-vdW": 3.82, "RPBE": 4.53}, "in_rev-vdW-DF2": {"copies_by_their_bonds": {"C to 2 Al; C to 4 Al and 1 Ru": 4, "C to 1 Al": 4, "C to 1 Al; C to 4 Al and 1 Ru": 2, "C to 2 Al; C to 3 Al and 1 Ru": 1, "C to 1 Al; C to 3 Al and 1 Ru": 1}, "bonds_to_the_slab_Å": {"C–Al": "1.95 to 2.50", "C–Ru": "1.94 to 1.98"}, "to_the_nearest_other_copy_Å": "2.62 to 2.88", "mean_bader_charge_e": -1.15, "work_function_eV": 3.16, "largest_move_of_a_slab_atom_Å": 0.34, "the_last_copy_is_bonded": "C to 1 Al", "the_last_copy's_wavenumbers_cm-1": "111 155 280 290 369 605 625 2001 3350", "structure_Å": "C -0.17 2.29 0.73; C 0.38 2.79 1.77; H 0.51 2.98 2.82; C 3.37 4.43 2.11; C 3.49 4.12 3.29; H 3.58 3.86 4.32; C 8.12 3.78 0.73; C 8.59 4.42 1.75; H 8.76 4.48 2.82; C 3.07 7.10 0.76; C 3.57 7.71 1.79; H 3.64 7.71 2.87; C -1.65 8.02 2.27; C -1.78 7.97 3.48; H -1.84 7.91 4.55; C 0.65 8.93 0.78; C 1.21 9.24 1.88; H 1.28 9.30 2.95; C 2.19 0.53 0.72; C 2.68 1.16 1.74; H 2.77 1.23 2.81; C 5.64 5.58 0.76; C 6.20 5.80 1.88; H 6.28 5.91 2.95; C 8.48 1.15 2.19; C 8.50 0.92 3.39; H 8.53 0.71 4.45; C 6.98 8.10 0.71; C 6.41 8.81 1.66; H 6.37 8.88 2.74; C 6.14 1.50 0.73; C 5.72 2.26 1.71; H 5.69 2.33 2.79; C 0.70 6.11 2.06; C 0.66 5.78 3.23; H 0.63 5.51 4.27"}}], "denser_layers": "With 14 copies DFT's relaxations left no such layer: two copies came within bonding distance (7 starts). So the last row is where the search ended, and a real layer may saturate before or after it.", "lower_structures": ["In rev-vdW-DF2, with 12 in the cell, a start in which two copies came within bonding distance ended 3.54 eV a cell lower, so that layer is at best metastable."], "whether_the_methods_agree_on_further_copies": {"margin_eV": 0.05, "on_each_member's_sign": {"agree": 7, "disagree": 0}, "on_each_pair's_order": {"agree": 14, "disagree": 1, "too_close_to_tell": 6}}, "doubts": ["Some of these results are doubtful; see the notes after them."], "notes_on_the_results": {"doubts": ["The layer of 11 has no energy. In DFT two copies joined."]}, "run_times": ["a search for a fragment's layers with the learned potential PET-MAD (138 atoms): 4,384 s on 16 vCPUs (AMD EPYC).", "anneals by molecular dynamics, and relaxations with a learned potential, and not DFT, 10 runs (87 to 132 atoms): 97 to 136 s each on one shared H100.", "relaxations with a learned potential, and not DFT, 10 runs (87 to 132 atoms): 1 to 3 s each on one shared H100.", "rev-vdW-DF2 relaxation of a slab in our DFT code, 48 runs (84 to 132 atoms): 28 to 465 s each on 16 vCPUs (AMD EPYC).", "rev-vdW-DF2 single point on a slab in our DFT code, with a search for lower electronic states, 9 runs (84 to 120 atoms): 16 to 242 s each on 16 vCPUs (AMD EPYC).", "r²SCAN+rVV10 single point on a slab in our DFT code, with a search for lower electronic states, 8 runs (84 to 120 atoms): 105 to 148 s each on 16 vCPUs (AMD EPYC).", "optB88-vdW single point on a slab in our DFT code, with a search for lower electronic states, 8 runs (84 to 120 atoms): 30 to 57 s each on 16 vCPUs (AMD EPYC).", "RPBE single point on a slab in our DFT code, with a search for lower electronic states, 8 runs (84 to 120 atoms): 25 to 36 s each on 16 vCPUs (AMD EPYC).", "rev-vdW-DF2 force constants of an adsorbate by finite differences in our DFT code, 7 runs (87 to 120 atoms): 193 to 280 s each on 16 vCPUs (AMD EPYC)."]}